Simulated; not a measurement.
{"formula": "C6H12O12·2H2O", "space_group": "P-1", "property": "Bader charges", "method": {"name": "r²SCAN+rVV10, with Bader's analysis of the density", "program": "our DFT code", "known_error": "In our tests on over 100 crystals, our DFT code's and VASP's mean charges of an element differed by 0.01 e in the median, and by about 0.3 e at most, in perchlorates, where our DFT code's match a calculation with all the electrons."}, "notes": ["Sites are numbered by element in the order of the structure's list, and are given only where an element's atoms differ by 0.05 e or more.", "A Bader charge is not an oxidation state: in a salt it's usually smaller, and in an alloy it also counts how the atoms share the space.", "Our own script averages the atoms' charges, and gives any maximum of the density on a bond between two like atoms of a non-metal or metalloid to those atoms.", "The remaining notes are on the crystal's structure and ground state.", "In a crystal of molecules, the gap in r²SCAN+rVV10 was typically 35 to 45% narrower than by G₀W₀ in our tests."], "values": {"mean_charges_e": {"C": 1.1, "H": 0.64, "O": -1.2}, "charges_of_unlike_sites_e": {"O1": -1.19, "O2": -1.19, "O3": -1.2, "O4": -1.24, "O5": -1.23, "O6": -1.17, "O7": -1.2}, "mean_basin_volumes_Å3": {"C": 4.1, "H": 1.7, "O": 14.7}}, "structure": {"cell": {"a": 6.104, "b": 6.85, "c": 7.21, "alpha": 100.69, "beta": 100.41, "gamma": 114.72}, "sites": [["C", "2i", 0.1275, 0.0903, 0.3487], ["C", "2i", 0.1631, 0.0426, 0.6993], ["C", "2i", 0.2503, 0.2082, 0.5735], ["H", "2i", 0.2292, 0.749, 0.8653], ["H", "2i", 0.1593, 0.7715, 0.5471], ["H", "2i", 0.1828, 0.1971, 0.1188], ["H", "2i", 0.2007, 0.4245, 0.7591], ["H", "2i", 0.1821, 0.7053, 0.0621], ["H", "2i", 0.3976, 1.0132, 0.331], ["H", "2i", 0.4483, 0.2304, 0.938], ["H", "2i", 0.4052, 0.5454, 0.3604], ["O", "2i", 0.1822, 0.3783, 0.6179], ["O", "2i", 0.1903, 0.2608, 0.2549], ["O", "2i", 0.2129, 0.9395, 0.2832], ["O", "2i", 0.2515, 0.6665, 0.9585], ["O", "2i", 0.2599, 0.1661, 0.8965], ["O", "2i", 0.2632, 0.8895, 0.6718], ["O", "2i", 0.4891, 0.7089, 0.3835]], "relaxed_in": "r²SCAN+rVV10", "starting_structure": "a measured one from the Crystallography Open Database"}, "ground_state": {"method": "r²SCAN+rVV10", "program": "our DFT code", "energy_above_hull_meV_per_atom": 124, "magnetic_order": "none"}, "run_times": {"this_property": ["Our DFT code, r²SCAN+rVV10 single point with Bader charges (36 atoms, 180 k-points): 19 s on 16 vCPUs (AMD EPYC)."]}}